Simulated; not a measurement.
{"material": "amorphous Ta₂O₅", "defect": "electrons trapped by the film itself, singly and as a closed-shell pair", "method": "These results are calculated by density functional theory, in the hybrid HSE06 unless a key names another functional. The film is modelled by 6 periodic cells, with no surface, which were chosen from 8 for a low energy and a wide gap. First the learned potential PET-MAD-S 1.6 quenched them from the melt at about 70 K/ps, with springs to keep hot anions from pairing. r²SCAN then aged each by keeping whichever of over 100 local disturbances lowered it, and r²SCAN+rVV10 relaxed it to zero stress. Plain r²SCAN then relaxed its atoms once more. Each site is one cell, with the deepest trap that was found in it at each charge. A pair can lie elsewhere than a single carrier, or switch several bonds, so U needn't be one trap's. Our plane-wave PAW DFT code relaxed each charge at fixed volume and spin, first in r²SCAN (500 eV) from distorted starts and from the neighbouring charges' structures, and then in HSE06 (450 eV) from the best of those, at Γ. Spin–orbit coupling and zero-point motion are left out. Charged cells have Kumagai and Oba's correction, and vertical levels that of Gake et al., both in our own code, with the film's dielectric constants from perturbation theory in r²SCAN, at Γ in one to three of its cells.", "known_error": "In our tests, mostly on vacancies, H and main-group guests in oxides and nitrides, a site's thermodynamic level in HSE06 moved by 0.05 eV in VASP at the same structures (root mean square), by 0.2 in a cell four times as large, and by 0.2 with 60% more starts, which moved a mean of six sites by 0.1. Most hardly moved, and a few by 1 eV or more. Those starts moved HSE06's vertical levels by 0.4 eV, and formation energies in both HSE06 and r²SCAN by 0.2, apart from two sites in Si₃N₄. Where we compared them, HSE06's gaps of such cells lay from about 1.5 eV under measured ones (SiO₂ and AlN) to about 1 over (Nb₂O₅), so whether a level near an edge is in a real film's gap isn't settled.", "check_against_measurements": "In HSE06, eleven vertical levels in amorphous oxides were 0.9 eV from measured absorption, photoemission and detrapping energies (root mean square), which misses our bar of 0.6, though an absorption also has the attraction that these leave out. The error in a change was 1.2 eV, against 2.1 for predicting none. HSE06's thermodynamic levels in two silicate glasses failed against redox potentials in melts: under 80% of pairs were in order, and changes were worse than predicting none. A melt compensates each charge and these cells don't, and the errors follow the defect's charge, by about 1 eV for each unit.", "definitions": "A level is the Fermi level at which two relaxed charges are equal in energy, whatever barrier lies between them. A vertical level keeps the atoms of its first charge, and has no attraction between electron and hole. Each method's edges are its own highest filled and lowest empty levels of the same cell with nothing added. They can be tail states, and they and the film's own traps can lie on the miscoordinated atoms that a fast quench leaves. U is the level at which a charge gains an electron less that at which it loses one. A carrier counts as spread if under about half of it lies in a sphere of 15 atoms' volume. So small a cell can't hold a shallow, hydrogen-like state. A state with no unpaired electron is spin-restricted. Each method has its own state of each charge, which is the lowest that it found, except that one with a spread carrier has to be 0.7 eV lower to count. Charges that weren't tried can be lower, as the film itself can trap further carriers. A bond is any contact within 0.45 Å of the covalent radii's sum that no third atom bridges at over 80°. An atom's spin or share is that in its Voronoi cell.", "charges_tried": ["0", "−1", "−2"], "site": "6 of 6", "the_host_cells_atoms_by_number_of_bonds_in_r2scan": {"O": {"2": 54, "3": 21}, "Ta": {"4": 1, "5": 9, "6": 18, "7": 2}}, "structure_before_relaxing_made_from_the_r2scan_host": {"lattice_angstrom": [[11.771, -0.259, -0.158], [-0.258, 11.714, 0.072], [-0.147, 0.063, 10.835]], "positions_angstrom": {"O1": [6.88, 5.65, 2.78], "O2": [3.8, 0.93, 8.19], "O3": [10.75, 1.14, 3.87], "O4": [6.19, 8.53, 7.12], "O5": [8.62, 11.17, 3.33], "O6": [0.07, 5.25, 7.31], "O7": [11.25, 5.93, 4.68], "O8": [5.7, 2.17, 9.89], "O9": [7.59, 6.25, 7.73], "O10": [4.79, 5.9, 7.98], "O11": [0.36, 3.97, 9.86], "O12": [8.88, 4.71, 0.42], "O13": [8.34, 9.63, 6.53], "O14": [4.68, 4.22, 3.54], "O15": [10.03, 8.7, 3.91], "O16": [6.92, 3.32, 1.42], "O17": [3.72, 3.0, 0.75], "O18": [0.02, 7.33, 10.18], "O19": [7.99, 8.76, 2.0], "O20": [2.47, 4.02, 6.28], "O21": [2.38, 10.32, 9.46], "O22": [5.54, 10.63, 3.24], "O23": [1.29, 1.76, 7.26], "O24": [2.24, 11.01, 6.67], "O25": [1.93, 5.25, 3.95], "O26": [4.18, 1.75, 5.39], "O27": [5.2, 10.63, 8.81], "O28": [0.22, 9.36, 5.98], "O29": [8.71, 3.28, 3.51], "O30": [5.91, 9.42, 0.52], "O31": [2.63, 3.12, 8.89], "O32": [11.24, 0.87, 9.79], "O33": [4.19, 6.58, 5.5], "O34": [7.0, 7.18, 4.82], "O35": [10.67, 11.43, 1.7], "O36": [6.95, 1.12, 4.34], "O37": [3.32, 9.97, 1.47], "O38": [2.08, 2.46, 3.25], "O39": [4.24, 0.28, 0.14], "O40": [1.94, 1.11, 10.06], "O41": [7.75, 3.27, 7.35], "O42": [1.88, 0.48, 1.67], "O43": [-0.07, 3.37, 5.35], "O44": [5.27, 11.01, 6.23], "O45": [9.28, 1.61, 5.73], "O46": [8.77, 1.92, 9.84], "O47": [9.37, 9.86, 0.3], "O48": [9.12, 7.62, 10.1], "O49": [10.74, 8.2, 1.55], "O50": [4.25, 6.86, 3.08], "O51": [7.81, 0.35, 7.66], "O52": [9.7, 5.87, 2.59], "O53": [6.9, 6.97, 10.6], "O54": [10.74, 9.3, 8.57], "O55": [1.86, 6.74, 6.01], "O56": [1.03, 7.52, 3.08], "O57": [8.87, 1.57, 1.63], "O58": [0.51, 10.06, 0.28], "O59": [6.21, 4.84, 5.71], "O60": [0.43, 10.75, 3.52], "O61": [9.99, 5.4, 8.98], "O62": [2.64, 8.86, 4.65], "O63": [4.86, 3.24, 7.58], "O64": [4.79, 1.31, 2.74], "O65": [1.16, 0.84, 4.98], "O66": [9.68, 7.58, 6.49], "O67": [11.65, 2.16, 1.5], "O68": [6.76, 0.35, 0.83], "O69": [10.55, 11.29, 6.5], "O70": [6.91, 4.48, 9.39], "O71": [3.49, 8.67, 7.61], "O72": [2.02, 6.32, 8.67], "O73": [3.15, 11.3, 4.21], "O74": [10.78, 2.15, 7.67], "O75": [7.52, 9.66, 9.23], "Ta76": [7.51, 8.73, 10.9], "Ta77": [8.28, 4.61, 2.24], "Ta78": [7.33, 2.0, 0.21], "Ta79": [5.55, 5.86, 4.2], "Ta80": [9.51, 9.79, 2.37], "Ta81": [8.82, 1.89, 7.7], "Ta82": [6.67, 10.31, 7.66], "Ta83": [0.74, 2.27, 9.05], "Ta84": [7.74, 7.66, 6.42], "Ta85": [3.79, 2.84, 2.63], "Ta86": [1.61, 10.39, 4.97], "Ta87": [8.26, 5.8, 9.72], "Ta88": [5.14, 0.19, 4.53], "Ta89": [2.67, 7.04, 4.08], "Ta90": [10.46, 1.18, 0.57], "Ta91": [0.7, 1.01, 3.05], "Ta92": [11.39, 1.3, 5.82], "Ta93": [3.27, 2.45, 6.86], "Ta94": [0.82, 4.99, 5.5], "Ta95": [3.26, 6.86, 7.36], "Ta96": [0.15, 5.69, 9.08], "Ta97": [8.71, 1.35, 3.82], "Ta98": [3.45, 10.6, 8.03], "Ta99": [10.39, 9.36, 6.75], "Ta100": [3.81, 2.0, 9.96], "Ta101": [5.1, 10.8, 1.44], "Ta102": [10.8, 8.6, 10.43], "Ta103": [10.94, 7.14, 3.25], "Ta104": [6.14, 4.61, 7.6], "Ta105": [2.13, 10.98, 0.42]}}, "gap_in_hse06_ev": 4.88, "gap_in_r2scan_ev": 3.79, "levels": [{"charges": "0/−1", "above_valence_edge_in_hse06_ev": 4.67, "below_conduction_edge_in_hse06_ev": 0.21, "above_valence_edge_in_r2scan_ev": 3.77}, {"charges": "−1/−2", "above_valence_edge_in_hse06_ev": 4.53, "below_conduction_edge_in_hse06_ev": 0.35, "above_valence_edge_in_r2scan_ev": 3.76}, {"charges": "0/−2", "above_valence_edge_in_hse06_ev": 4.6, "below_conduction_edge_in_hse06_ev": 0.28, "above_valence_edge_in_r2scan_ev": 3.77}], "vertical_levels": [{"from_charge": "−1", "to_charge": "0", "above_valence_edge_in_hse06_ev": 3.75, "below_conduction_edge_in_hse06_ev": 1.13}, {"from_charge": "−2", "to_charge": "−1", "above_valence_edge_in_hse06_ev": 3.42, "below_conduction_edge_in_hse06_ev": 1.46}], "u_by_charge_in_hse06_ev": {"−1": -0.14}, "states_in_hse06": [{"charge": "0", "unpaired_electrons": 0, "lowest_of_the_charges_tried_at_fermi_levels": "below 4.60 eV", "unpaired_electrons_tried_in_either_method": [0], "starts": {"HSE06": 1, "r²SCAN": 1}, "largest_force_ev_per_angstrom": 0.019}, {"charge": "−1", "unpaired_electrons": 1, "carriers": "bound", "correction_included_in_hse06_ev": 0.06, "atoms_with_most_spin": [{"atom": "Ta81", "spin": 0.64, "bonds": "O at 1.79, O at 1.91, O at 2.03, O at 2.07, O at 2.28 Å"}], "other_minima": [{"uncorrected_energy_over_this_in_hse06_ev": 0.1, "unpaired_electrons": 1}], "unpaired_electrons_tried_in_either_method": [1], "starts": {"HSE06": 6, "r²SCAN": 8}, "largest_force_ev_per_angstrom": 0.019}, {"charge": "−2", "unpaired_electrons": 0, "carriers": "bound", "lowest_of_the_charges_tried_at_fermi_levels": "above 4.60 eV", "correction_included_in_hse06_ev": 0.21, "trapped_pairs": [{"what": "a pair of electrons", "mainly_on": [{"atom": "Ta90", "share": 0.32, "bonds": "O at 1.88, O at 1.94, O at 2.00, O at 2.08, O at 2.19 Å"}, {"atom": "Ta83", "share": 0.26, "bonds": "O at 1.96, O at 1.98, O at 1.98, O at 2.07, O at 2.20, O at 2.22 Å"}]}], "unpaired_electrons_tried_in_either_method": [0], "starts": {"HSE06": 1, "r²SCAN": 17}, "largest_force_ev_per_angstrom": 0.034, "relaxed_positions_of_atoms_that_moved_over_0.15_angstrom": {"O5": [8.79, 11.14, 3.24], "O15": [10.12, 8.58, 3.86], "O19": [8.27, 8.81, 2.0], "O26": [4.13, 1.71, 5.56], "O30": [6.06, 9.33, 0.61], "O32": [11.3, 0.36, 9.6], "O35": [10.82, 11.51, 1.54], "O36": [7.03, 0.98, 4.31], "O37": [3.43, 9.84, 1.36], "O40": [1.97, 1.12, 10.3], "O42": [1.97, 0.21, 1.9], "O47": [9.57, 9.84, 0.27], "O49": [10.84, 8.12, 1.48], "O53": [7.07, 6.94, 10.8], "O56": [1.03, 7.36, 2.97], "O58": [0.66, 9.92, 0.29], "O60": [0.05, 10.72, 3.56], "O62": [2.42, 8.92, 4.48], "O64": [4.77, 1.46, 2.94], "Ta76": [7.7, 8.72, 11.01], "Ta80": [9.89, 9.89, 2.35], "Ta83": [0.67, 2.15, 9.25], "Ta86": [1.47, 10.49, 4.91], "Ta90": [10.55, 1.19, 0.15], "Ta91": [0.61, 1.1, 2.88], "Ta93": [3.18, 2.48, 6.98], "Ta97": [8.74, 1.31, 3.67]}}]}